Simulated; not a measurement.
{"formula": "H2BOF3·H2O", "space_group": "P2_1/c", "property": "electric field gradients and quadrupole couplings", "method": {"name": "r²SCAN+rVV10", "program": "dft", "known_error": "In our tests on 74 crystals, 83 quadrupole couplings of various elements lay typically 10% from the measured ones, and within 25% four times in five, though small ones can be far off."}, "notes": ["The gradients are for atoms at rest. Vzz is the tensor's principal value of largest size. A coupling is the size of eQVzz/h, for the isotope's tabulated quadrupole moment Q (Stone, IAEA, INDC(NDS)-0833, 2021). A site's number counts its element's sites in the structure's order.", "Our tests had no ²H. Where water or a CH₃, NH₃ or NH₄ group turns, a measured coupling is an average, and can be far smaller.", "The remaining notes are on the crystal's structure and ground state.", "In a crystal of molecules, the gap in r²SCAN+rVV10 was typically 35 to 45% narrower than by G₀W₀ in our tests."], "caution": "Some of these results are doubtful; see the notes after them.", "values": {"sites": {"H1": {"Vzz_1e21_V_per_m2": 2.22, "asymmetry": 0.17, "isotope": "2H", "quadrupole_coupling_size_MHz": 0.153, "highest_NQR_line_MHz": 0.121}, "H2": {"Vzz_1e21_V_per_m2": 2.3, "asymmetry": 0.19, "isotope": "2H", "quadrupole_coupling_size_MHz": 0.159, "highest_NQR_line_MHz": 0.127}, "H3": {"Vzz_1e21_V_per_m2": 3.58, "asymmetry": 0.1, "isotope": "2H", "quadrupole_coupling_size_MHz": 0.248, "highest_NQR_line_MHz": 0.192}, "H4": {"Vzz_1e21_V_per_m2": 3.82, "asymmetry": 0.08, "isotope": "2H", "quadrupole_coupling_size_MHz": 0.264, "highest_NQR_line_MHz": 0.204}, "B": {"Vzz_1e21_V_per_m2": 0.28, "asymmetry": 0.98, "isotope": "11B", "quadrupole_coupling_size_MHz": 0.272, "highest_NQR_line_MHz": 0.156}, "O1": {"Vzz_1e21_V_per_m2": -13.8, "asymmetry": 0.16, "isotope": "17O", "quadrupole_coupling_size_MHz": 8.55, "highest_NQR_line_MHz": 2.55}, "O2": {"Vzz_1e21_V_per_m2": -12.0, "asymmetry": 0.88, "isotope": "17O", "quadrupole_coupling_size_MHz": 7.44, "highest_NQR_line_MHz": 2.01}, "F1": {"Vzz_1e21_V_per_m2": 14.5, "asymmetry": 0.04}, "F2": {"Vzz_1e21_V_per_m2": 14.4, "asymmetry": 0.06}, "F3": {"Vzz_1e21_V_per_m2": 14.1, "asymmetry": 0.13}}}, "structure": {"cell": {"a": 5.37, "b": 7.137, "c": 8.521, "beta": 89.42}, "sites": [["H", "4e", 0.1081, 0.2115, 0.5141], ["H", "4e", 0.1151, 0.2588, 0.3212], ["H", "4e", 0.3316, 0.0626, 0.6635], ["H", "4e", 0.4005, 0.2256, 0.1622], ["B", "4e", 0.2454, 0.693, 0.5788], ["O", "4e", 0.0084, 0.2187, 0.4138], ["O", "4e", 0.26, 0.1884, 0.667], ["F", "4e", 0.2612, 0.5655, 0.7], ["F", "4e", 0.2798, 0.6114, 0.4322], ["F", "4e", 0.4219, 0.6636, 0.0991]], "relaxed_in": "r²SCAN+rVV10", "starting_structure": "a measured one from the Crystallography Open Database"}, "ground_state": {"method": "r²SCAN+rVV10", "program": "dft", "energy_above_hull_meV_per_atom": 0, "magnetic_order": "none"}, "notes_on_the_results": {"notes": ["By Löwdin's projections, B's p orbital along the axis of Vzz holds 0.55 electrons, and the two across it 0.51 each on average. These counts move charge from anions to cations, so they compare only between sites with like neighbours, and to about 0.03 electron. In our tests an imbalance of under 0.2 electron followed the gradient poorly.", "Where the asymmetry is near 1, Vzz's sign and axis say little.", "The remaining notes are on the crystal's structure and ground state.", "Its volume ends 8% smaller than in the measured structure from which it began. The calculation leaves out thermal and zero-point expansion."]}, "run_times": {"this_property": ["r²SCAN+rVV10 single point with electric field gradients (40 atoms, 120 k-points): 10 s on 16 vCPUs (AMD EPYC).", "r²SCAN+rVV10 single point (40 atoms, 120 k-points): 16 s on 16 vCPUs (AMD EPYC).", "Together these used 6.9 vCPU-minutes."]}}